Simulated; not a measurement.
{"formula": "Ba3Ga2Ge3", "space_group": "Cmcm", "property": "optical response and colour of a metal", "method": {"name": "r²SCAN", "program": "dft", "known_error": "In our tests on 21 metals, its reflectance near 633 nm missed the measured one by 4 percentage points in the median, but by 19 to 28 in copper, TiN and AuAl₂, and in an earlier test by 38 in VN."}, "notes": ["The spectrum is that of independent particles, without local fields or spin–orbit coupling. The free electrons' damping isn't calculated, but taken as 0.1 eV. The transitions between bands are smeared by 0.1 eV, and their lifetimes, which would smooth peaks and dips, are left out.", "A reflectance is a flat surface's at normal incidence, and the colour is that of its mirror reflection in daylight. They and ε are means over polarisations. The film is free-standing and has that mean ε, and the sunlight is AM1.5G. The sphere is far smaller than the wavelength, and a value for a range is a mean over photon energy.", "The lowest plasmon is taken as the first energy at which ε₁ rises through zero with an ε₂ under 2, or under 5 if that zero is sharp. The strongest peak of energy loss can lie far higher. Over 8 eV ε₁ often grazes zero, so the plasmon can be many eV wide, and another zero could have counted. Its energy hasn't been tested against measurement."], "structure": {"cell": {"a": 4.653, "b": 12.838, "c": 15.351}, "sites": [["Ba", "4c", 0, 0.1493, 0.25], ["Ba", "8f", 0, 0.4281, 0.103], ["Ga", "8f", 0, 0.2653, 0.5979], ["Ge", "4c", 0, 0.842, 0.25], ["Ge", "8f", 0, 0.1569, 0.0443]], "relaxed_in": "r²SCAN", "starting_structure": "a calculated one from the Alexandria database"}, "values": {"unscreened_plasma_energy_of_free_electrons_eV": 1.87, "least_unscreened_plasma_energy_over_polarisations_eV": 1.19, "polarisation_of_plasmon_and_onset": "along a", "lowest_plasmon_eV": 10.86, "interband_onset_eV": null, "reflectance_percent": {"450 nm": 51, "550 nm": 48, "633 nm": 46, "650 nm": 45}, "permittivity_at_633_nm": {"ε1": 12, "ε2": 17}, "interband_ε2": {"0.5 eV": 24, "0.75 eV": 16, "1 eV": 13, "1.25 eV": 15, "1.5 eV": 16, "2 eV": 17, "3 eV": 18, "5 eV": 6.0}, "colour_CIELAB": {"L*": 75, "a*": -1, "b*": -3, "C*": 3}, "sunlight_absorbed_by_an_opaque_piece_percent": 53, "daylight_through_a_10_nm_film_percent": 23, "width_of_hyperbolic_range_eV": 0.0, "absorption_of_a_small_sphere_in_water_um2_per_um3": {"400 to 700 nm": 11, "700 to 1350 nm": 4.1}, "mean_interband_ε2_from_800_to_2500_nm": 16}, "ground_state": {"method": "r²SCAN", "program": "dft", "energy_above_hull_meV_per_atom": 61, "magnetic_order": "none"}, "notes_on_the_results": {"notes": ["The free electrons' plasma energy is 1.87 eV (2.6 along a, 1.2 along b and 1.5 along c). The plasmon is given for light polarised along a, where the crystal conducts best. That polarisation's ε₁ first rises through zero at 0.91 eV, but with an ε₂ of 22 that is too damped to count as a plasmon. The lowest zero that is sharp, or has little loss, is the plasmon at 10.86 eV.", "Up to 8 eV, the mean ε₂ of the transitions between bands has a local peak of 19 at 2.2 eV. For light polarised along a, the ε₂ of the transitions between bands is already over 1 at 0.3 eV, the lowest energy that is looked at, so no onset is given. A clear window, in which it stays under 1 just above the plasmon, is looked for only where the plasmon lies under 5 eV.", "At 633 nm, depending on the polarisation, it reflects 46% along a, 42% along b and 49% along c, a contrast of 7 points.", "The absorption of a small sphere of it in water has no strong, clear peak between 0.5 and 5 eV, but rises to 87 μm² per μm³ by 5 eV. The sphere's plasmon needs ε₁ near −3.5 and a small ε₂.", "From 2.46 eV to 3.75 eV, ε₁ is negative for one polarisation and positive for another, and that is the widest of several such stretches. But to count as hyperbolic it has to be larger in size than ε₂ in both, and no such range is 0.05 eV wide. Within that stretch it comes nearest at 3.08 eV, where ε is −4.1 + 16i along a, 5.0 + 18i along b and −1.9 + 21i along c."]}, "run_times": {"this_property": ["r²SCAN single point with independent-particle optics (16 atoms, 180 k-points, 254 bands, k·p interpolation between the k-points): 3.2 min on 16 vCPUs (Intel Xeon)."]}}